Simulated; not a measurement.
{"formula": "ScNi9In2", "space_group": "R-3m", "property": "Bader charges", "method": {"name": "r²SCAN, with Bader's analysis of the density", "program": "our DFT code", "known_error": "In our tests on over 100 crystals, our DFT code's and VASP's mean charges of an element differed by 0.01 e in the median, and by about 0.3 e at most, in perchlorates, where our DFT code's match a calculation with all the electrons."}, "notes": ["Sites are numbered by element in the order of the structure's list, and are given only where an element's atoms differ by 0.05 e or more.", "A Bader charge is not an oxidation state: in a salt it's usually smaller, and in an alloy it also counts how the atoms share the space.", "Our own script averages the atoms' charges, and gives any maximum of the density on a bond between two like atoms of a non-metal or metalloid to those atoms.", "Electrons between the atoms, as in an electride, count as an atom's unless the density has a maximum there."], "caution": "The crystal's structure or ground state is in some doubt; see the notes after the results.", "structure": {"cell": {"a": 4.795, "c": 23.469}, "sites": [["Sc", "3a", 0, 0, 0], ["Ni", "3b", 0, 0, 0.5], ["Ni", "6c", 0, 0, 0.3339], ["Ni", "18h", 0.1654, 0.8346, 0.2507], ["In", "6c", 0, 0, 0.139]], "relaxed_in": "r²SCAN", "starting_structure": "a calculated one from the Alexandria database"}, "values": {"mean_charges_e": {"Sc": 1.67, "Ni": -0.31, "In": 0.55}, "charges_of_unlike_sites_e": {"Ni1": -0.28, "Ni2": -0.34, "Ni3": -0.3}, "mean_basin_volumes_Å3": {"Sc": 10.8, "Ni": 12.5, "In": 16.2}}, "ground_state": {"method": "r²SCAN", "program": "our DFT code", "energy_above_hull_meV_per_atom": 68, "magnetic_order": "ferromagnetic", "kind_of_order_is_decided_in_this_method": false}, "notes_on_the_results": {"notes": ["The remaining notes are on the crystal's structure and ground state.", "The magnetic order is undecided, since the lowest states are too close to rank with confidence. DFT often gives a metal weak moments that the real one lacks, so this one's may not be real."]}, "run_times": {"this_property": ["Our DFT code, r²SCAN single point with Bader charges (12 atoms, 784 k-points, spin-polarised): 68 s on 16 vCPUs (Intel Xeon)."]}}